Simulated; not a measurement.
{"formula": "Ce3PuO7", "space_group": "Cmcm", "property": "magnetic ground state among collinear orders", "method": {"name": "r²SCAN+U (U = 1 eV on Ce and 1 eV on Pu)", "program": "dft", "known_error": "Our tests don't give its error for the magnetic order of a compound of Np or Pu, and it can choose the wrong order, or give one to a crystal that really has none."}, "notes": ["The moments are spins alone, and a site's is that within a sphere whose radius is about 0.4 of its atom's shortest bond.", "A label such as Ce1 counts that element's sites, in the structure's order.", "The values with spin–orbit coupling rest on a further run, with no atom moved and the spins started along c. All the others leave it out. A small change in Ce's spin doesn't show that the coupling matters little.", "The polarisation is averaged over about 0.1 eV.", "The moments on plutonium are the spins alone, without the orbital moment, which opposes the spin and is usually as large or larger. The real moments on plutonium, and their order, may be quite different, or they may vanish.", "The electrons with a U may settle in several states, and this is the lowest that a search found in this cell. The moment on Ce is the spin alone, without the orbital moment, which opposes the spin and is usually larger."], "caution": "Some of these results are doubtful; see the notes after them.", "values": {"magnetic_order": "ferromagnetic", "kind_of_order_is_decided_in_this_method": false, "net_moment_μB_per_formula_unit": 6.0, "magnetisation_T": 0.41, "site_moments_μB": {"Ce1": 0.83, "Ce2": 0.55, "Pu": 3.56, "O4": -0.03}, "spin_polarisation_at_fermi_level_percent": 100, "whole_band_gap_of_the_insulating_spin_eV": 3.72, "with_spin_orbit": {"sizes_of_spin_moments_μB": {"Ce": {"from": 0.54, "to": 0.82}, "Pu": 3.39}, "net_spin_moment_μB_per_formula_unit": 5.81}, "without_it_on_the_same_k_points": {"sizes_of_spin_moments_μB": {"Ce": {"from": 0.55, "to": 0.83}, "Pu": 3.56}, "net_spin_moment_μB_per_formula_unit": 6.0}, "list_of_orders": [{"order": "parallel spins", "energy_meV_per_magnetic_atom": 0}, {"order": "spins opposed in none of the Pu–Pu pairs at 3.89 Å, all at 6.78 Å and none of the Ce1–Ce2 pairs at 3.89 Å", "energy_meV_per_magnetic_atom": 2.1}, {"order": "spins opposed in none of the Pu–Pu pairs at 3.89 Å, none at 6.78 Å and all of the Ce1–Ce2 pairs at 3.89 Å", "energy_meV_per_magnetic_atom": 2.1}, {"order": "spins opposed in all of the Pu–Pu pairs at 3.89 Å, none at 6.78 Å and half of the Ce1–Ce2 pairs at 3.89 Å", "energy_meV_per_magnetic_atom": 2.4}, {"order": "Ce opposed to Pu", "energy_meV_per_magnetic_atom": 6.0}]}, "structure": {"cell": {"a": 7.854, "b": 11.063, "c": 7.775}, "sites": [["Ce", "4a", 0, 0, 0], ["Ce", "8g", 0.2335, 0.2615, 0.25], ["Pu", "4b", 0, 0.5, 0], ["O", "4c", 0, 0.1353, 0.25], ["O", "4c", 0, 0.3996, 0.25], ["O", "4c", 0, 0.8641, 0.25], ["O", "16h", 0.2184, 0.3746, 0.5263]], "relaxed_in": "r²SCAN+U (U = 1 eV on Ce and 1 eV on Pu)", "starting_structure": "a calculated one from the Alexandria database"}, "ground_state": {"method": "r²SCAN+U", "program": "dft", "energy_above_hull_meV_per_atom": 32}, "notes_on_the_results": {"notes": ["By their coarse meshes of k-points, the list's energies can be several meV off.", "The magnetic order is undecided, since the lowest states are too close to rank with confidence. One of them has opposed spins and no net moment, and the values are for another.", "This is the lowest state found from 50 collinear starts. The list's distances and energies, per Ce or Pu atom, are from rougher runs with fewer k-points, on the structure relaxed from parallel spins. With the full k-points, and relaxed only where that promised a gain, the best other state (spins opposed in none of the Pu–Pu pairs at 3.89 Å, none at 6.78 Å and all of Ce1–Ce2 at 3.89 Å) lies 2.2 meV per Ce or Pu atom higher. The list leaves out further states, from +2.4 up.", "The ground state's Fermi level lies less than 0.1 eV below a gap of about 0.5 eV, with 2 holes between them for every 22 atoms. It is a half-metal, with its gap in the minority spin.", "The crystal comes out as a metal with its U, which suits insulators: a U favours moments, and an order of charges or orbitals that would open a gap can be missed."]}}